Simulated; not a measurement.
{"formula": "Sc4Ni2PdAg", "space_group": "R-3m", "property": "electric field gradients and quadrupole couplings", "method": {"name": "r²SCAN", "program": "our DFT code", "known_error": "In our tests on 74 crystals, 83 quadrupole couplings of various elements lay typically 10% from the measured ones, and within 25% four times in five, though small ones can be far off."}, "notes": ["The gradients are for atoms at rest. Vzz is the tensor's principal value of largest size. A coupling is the size of eQVzz/h, for the isotope's tabulated quadrupole moment Q (Stone, IAEA, INDC(NDS)-0833, 2021). A site's number counts its element's sites in the structure's order.", "The gradient at Pd is what is left of large parts that cancel. In our repeats of gradients over 0.3 × 10²¹ V/m² that passed our other checks, our DFT code's and VASP's sizes differed by over a quarter at 3 of 36 sites of Pd and 12 of 55 of Pt.", "The gradient at Ni is less sure than the known error says. In our repeats of gradients over 0.3 × 10²¹ V/m² that passed our other checks, our DFT code's and VASP's sizes differed by over a quarter at 17 of 48 sites of Ni and 12 of 44 of Ir, against 4% of all others."], "caution": "Some of these results are doubtful; see the notes after them.", "values": {"sites": {"Sc1": {"Vzz_1e21_V_per_m2": -0.46, "asymmetry": 0.0, "Vzz_axis": "along c (along its bonds to Ni and Pd)", "isotope": "45Sc", "quadrupole_coupling_size_MHz": 2.44, "highest_NQR_line_MHz": 0.522}, "Sc2": {"Vzz_1e21_V_per_m2": 0.55, "asymmetry": 0.0, "Vzz_axis": "along c (along its bonds to Ag and Ni)", "isotope": "45Sc", "quadrupole_coupling_size_MHz": 2.94, "highest_NQR_line_MHz": 0.629}, "Ni": {"Vzz_1e21_V_per_m2": -0.04}, "Pd": {"Vzz_1e21_V_per_m2": 0.91, "asymmetry": 0.0, "isotope": "105Pd", "quadrupole_coupling_size_MHz": 14.6, "highest_NQR_line_MHz": 4.37}, "Ag": {"Vzz_1e21_V_per_m2": -0.6, "asymmetry": 0.0}}}, "structure": {"cell": {"a": 4.606, "c": 22.599}, "sites": [["Sc", "6c", 0, 0, 0.1225], ["Sc", "6c", 0, 0, 0.373], ["Ni", "6c", 0, 0, 0.2507], ["Pd", "3a", 0, 0, 0], ["Ag", "3b", 0, 0, 0.5]], "relaxed_in": "r²SCAN", "starting_structure": "a calculated one from the Alexandria database"}, "ground_state": {"method": "r²SCAN", "program": "our DFT code", "energy_above_hull_meV_per_atom": 38, "magnetic_order": "none"}, "notes_on_the_results": {"notes": ["At Ni, Pd and Ag, a coarser mesh of k-points may change the gradient by up to a quarter, or by 0.04 × 10²¹ V/m² where it is small.", "At Ni the asymmetry comes out as 0.00, and 61Ni's coupling and highest NQR line as 0.144 and 0.072 MHz. Only Vzz is given as a value, and it shows only that the gradient is near zero, since in a metal so small a one may be mostly the k-mesh's noise."]}, "run_times": {"this_property": ["Our DFT code, r²SCAN single point with electric field gradients (8 atoms, 2,916 k-points): 16 s on 16 vCPUs (AMD EPYC).", "Our DFT code, r²SCAN single point with electric field gradients (8 atoms, 1,372 k-points): 29 s on 4 vCPUs (AMD EPYC).", "Together these used 6.2 vCPU-minutes."]}}